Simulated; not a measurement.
{"formula": "PtS", "space_group": "P4_2/m", "property": "point defect", "of": {"defect": "interstitial H"}, "method": {"name": "r²SCAN supercell at one k-point, searched from several starting structures in PBEsol, corrected for its size, and set against HSE06's band edges", "program": "VASP 6.6.1, with our DFT code for the band edges and the permittivity, and pydefect 0.10.1 for the correction", "known_error": "Hydrogen's levels were 0.07 eV from measured ones on average in eight semiconductors; formation energies were 0.5 eV off for Schottky and Frenkel pairs, nearly all in halides, and a like calculation of neutral oxygen vacancies was 0.8 eV off."}, "notes": ["This method can miss carriers that trap themselves on low-spin Co in its oxides, so it may miss one on Pt here, and a shallow level may in truth be deep.", "H₂ is taken as no richer than at 1000 K and 1 bar, and all else is at 0 K. Steam and hydrogen's other gaseous compounds are counted only as solids at 0 K, so in a crystal that hydrogen reduces easily the true formation energy is higher.", "Only its likeliest places were calculated, so a lower one may have been missed. Only the nearest neighbours are listed, so longer bonds may be left out.", "The remaining notes are on the crystal's structure and ground state.", "A real form can lie above another if it is made at high pressure or temperature. DFT can also misrank two forms, as r²SCAN puts rutile above anatase, and hcp Co above bcc."], "caution": "Some of these results are doubtful; see the notes after them.", "structure": {"cell": {"a": 6.45, "c": 6.616}, "sites": [["Pt", "2c", 0, 0.5, 0], ["Pt", "2e", 0, 0, 0.25], ["Pt", "4j", 0.4709, 0.2556, 0], ["S", "8k", 0.1937, 0.3072, 0.2269]], "relaxed_in": "r²SCAN", "starting_structure": "a calculated one from the Materials Project"}, "values": {"host_band_gap_eV": 1.25, "stable_charges": [1, 0], "transition_levels": [{"charges": "+1/0", "above_valence_band_eV": 1.21, "below_conduction_band_eV": 0.04, "kind": "shallow donor"}], "formation_energy_with_fermi_level_at_valence_band_top_eV": {"+1": 0.05, "0": 1.27}, "formation_energy_with_fermi_level_in_mid_gap_eV": 0.68, "growth_for_these_energies": {"favours_the_defect": "most", "chemical_potentials_from_elements_at_0_K_eV": {"H": -0.71}, "in_equilibrium_with": ["H₂ gas at 1000 K and 1 bar"]}}, "ground_state": {"method": "r²SCAN", "program": "our DFT code", "energy_above_hull_meV_per_atom": 36, "magnetic_order": "none"}, "notes_on_the_results": {"notes": ["Charges from +1 to −1 were calculated, in a supercell of 64 atoms whose images lie 11.3 Å apart. There, at one mean-value k-point, away from Γ, VASP relaxed eleven defect structures with PBEsol, and then, with r²SCAN, the best at each charge that the defect held. A relaxation stops, often at its first step in the second functional, once it is predicted to gain under 4 meV more in the first or 8 meV in the second, and that gain is counted. One that runs out of steps may have up to 50 meV left. The size correction (after Kumagai and Oba) uses a static permittivity of 15.3 to 15.9 by axis, from our DFT code's perturbation theory with r²SCAN. That functional gives this crystal a direct gap of only 0.54 eV, so the permittivity is a rough one, from a coarse k-mesh that avoids the points of high symmetry.", "Aligned by the mean electrostatic potential, HSE06's valence-band top lies 0.56 eV below r²SCAN's, and its conduction-band bottom 0.30 eV above r²SCAN's, whose gap is 0.39 eV with the supercell's settings. These values leave out spin–orbit coupling, which narrows the ground state's gap by 0.07 eV. Unless it is said below, a deep level stays put while those edges move, so its depth changes by that edge's shift.", "The level (+1/0) is shallow: no deeper state of its electron was found by a search that began in PBEsol, and a hydrogen-like model with a calculated band mass of 0.69 free-electron masses binds it by roughly 0.039 eV.", "At a charge of +1, it has 2 Pt at 1.72 Å.", "The remaining notes are on the crystal's structure and ground state.", "The crystal lies 36 meV per atom above another structure of this formula, a measured one (COD 1011334) in space group P4_2/mmc.", "In r²SCAN, a gap as narrow as this crystal's is often half the real one, or less."]}, "run_times": {"this_property": ["Our DFT code, r²SCAN single point (16 atoms, 36 k-points): 6 s on 4 vCPUs (AMD EPYC).", "Our DFT code, HSE06 single point with band energies (16 atoms, 54 k-points, bands at 5 k-points): 1.7 min on 16 vCPUs (AMD EPYC).", "Our DFT code, r²SCAN single point with band energies (16 atoms, 5×5×5 k-mesh, bands at 4 k-points): 14 s on 4 vCPUs (AMD EPYC).", "Our DFT code, r²SCAN DFPT permittivity and Born charges with their ground state (16 atoms, 32 k-points): 2.5 min on 16 vCPUs (AMD EPYC).", "Our DFT code, r²SCAN DFPT Γ-point phonons with their ground state (16 atoms, 32 k-points): 10 min on 16 vCPUs (AMD EPYC).", "pydefect, finite-size charge corrections, 11 runs: 1 to 2 s each on 4 vCPUs (AMD EPYC), summing to 13 s.", "Its runs, timed or not, include those on the perfect crystal, and any on an element, but not those behind its hull of competing phases."]}}